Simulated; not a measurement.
{"formula": "Pd6CuZn2", "space_group": "P4_2/mnm", "property": "optical response and colour of a metal", "method": {"name": "r²SCAN", "program": "dft", "known_error": "In our tests on 21 metals, its reflectance near 633 nm missed the measured one by 4 percentage points in the median, but by 19 to 28 in copper, TiN and AuAl₂, and in an earlier test by 38 in VN."}, "notes": ["The spectrum is that of independent particles, without local fields or spin–orbit coupling. The free electrons' damping isn't calculated, but taken as 0.1 eV. The transitions between bands are smeared by 0.1 eV, and their lifetimes, which would smooth peaks and dips, are left out.", "A reflectance is a flat surface's at normal incidence, and the colour is that of its mirror reflection in daylight. They and ε are means over polarisations. The film is free-standing and has that mean ε, and the sunlight is AM1.5G. The sphere is far smaller than the wavelength, and a value for a range is a mean over photon energy.", "The lowest plasmon is taken as the first energy at which ε₁ rises through zero with an ε₂ under 2, or under 5 if that zero is sharp."], "values": {"unscreened_plasma_energy_of_free_electrons_eV": 4.21, "least_unscreened_plasma_energy_over_polarisations_eV": 3.07, "polarisation_of_plasmon_and_onset": "across c", "lowest_plasmon_eV": null, "interband_onset_eV": null, "reflectance_percent": {"450 nm": 56, "550 nm": 59, "633 nm": 62, "650 nm": 62}, "permittivity_at_633_nm": {"ε1": -7.4, "ε2": 19}, "interband_ε2": {"0.5 eV": 70, "0.75 eV": 85, "1 eV": 49, "1.25 eV": 34, "1.5 eV": 26, "2 eV": 18, "3 eV": 11, "5 eV": 5.7}, "plasmonic_quality_−ε1/ε2_at_633_nm": 0.39, "colour_CIELAB": {"L*": 81, "a*": 1, "b*": 3, "C*": 3}, "sunlight_absorbed_by_an_opaque_piece_percent": 35, "daylight_through_a_10_nm_film_percent": 25, "width_of_hyperbolic_range_eV": 0.0, "absorption_of_a_small_sphere_in_water_um2_per_um3": {"400 to 700 nm": 18, "700 to 1350 nm": 4.4}, "mean_interband_ε2_from_800_to_2500_nm": 53}, "structure": {"cell": {"a": 7.914, "c": 4.064}, "sites": [["Pd", "4f", 0.3653, 0.3653, 0], ["Pd", "8i", 0.0221, 0.3257, 0], ["Cu", "2a", 0, 0, 0], ["Zn", "4g", 0.3074, 0.6926, 0]], "relaxed_in": "r²SCAN", "starting_structure": "a calculated one from the Open Quantum Materials Database"}, "ground_state": {"method": "r²SCAN", "program": "dft", "energy_above_hull_meV_per_atom": 0, "magnetic_order": "none"}, "notes_on_the_results": {"notes": ["The free electrons' plasma energy is 4.21 eV (4.7 across c and 3.1 along c). The plasmon is given for light polarised across c, where the crystal conducts best. That polarisation's ε₁ first rises through zero at 6.92 eV, but with an ε₂ of 3.0 that is too damped to count as a plasmon. With such a loss a zero counts only if its width is under a fifth of its energy, and this one's width is 3.99 eV. That polarisation has no plasmon up to 24 eV.", "Up to 8 eV, the mean ε₂ of the transitions between bands has a local peak of 91 at 0.7 eV. For light polarised across c, the ε₂ of the transitions between bands is already over 1 at 0.3 eV, the lowest energy that is looked at, so no onset is given.", "At 633 nm, depending on the polarisation, it reflects 61% across c and 64% along c, a contrast of 3 points.", "The absorption of a small sphere of it in water has no strong, clear peak between 0.5 and 5 eV, but rises to 81 μm² per μm³ by 5 eV. The sphere's plasmon needs ε₁ near −3.5 and a small ε₂.", "From 0.3 eV, the lowest energy that is looked at, to 0.72 eV, ε₁ is negative for one polarisation and positive for another, and that is the widest of several such stretches. But to count as hyperbolic it has to be larger in size than ε₂ in both, and no such range is 0.05 eV wide. Within that stretch it comes nearest at 0.40 eV, where ε is −70 + 87i across c and 54 + 68i along c."]}, "run_times": {"this_property": ["r²SCAN single point with independent-particle optics (18 atoms, 224 k-points, 112-point k-mesh for the optics, 292 bands, k·p interpolation between the k-points): 7.7 min on 4 vCPUs (Intel Xeon)."]}}